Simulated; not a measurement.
{"fragment": "Ni(tmeda)Cl", "formula": "NiC6H16N2Cl", "abbreviations": {"tmeda": "tetramethylethylenediamine, C6H16N2"}, "face": "NiAl(100)", "about": "Part of a network of reactions for the thermal atomic layer deposition of NiAl on itself. The slab was cut from the crystal at rev-vdW-DF2's lattice (a = 2.881 Å), and is 8.6 Å thick, with its lowest 57% of atoms held and Al outermost. In rev-vdW-DF2 its surface energy is 26% above that of the lowest face that was tried, (110), at chemical potentials midway between those of the film's equilibria with its two neighbouring solids. In rev-vdW-DF2's tests of this slab with Cl, CO and an adatom, a finer k-mesh than the energies' moved an energy of adsorption by up to 0.02 eV (1.4%), a wider cell (where the site was the same) by 0.007 eV (0.4%), and more held layers by 0.03 eV (1.9%), where the percentages are of those energies' mean size.", "method": "Plane-wave PAW DFT. rev-vdW-DF2 made the structures and vibrations, from starts that learned potentials proposed, and r²SCAN+rVV10, optB88-vdW and RPBE are single points on those structures. optB88-vdW is close kin to rev-vdW-DF2, so their agreement shows little, and RPBE has no dispersion, so it binds large fragments too weakly. A star marks what is adsorbed. Each fragment is alone in its cell on a clean face, where a film that grows is crowded and rough. Energies are electronic, with no zero-point energy unless they say so. The slab is Al72Ni54, with its lowest 72 atoms held, in a cell of 1.49 nm² by 27.5 Å, with a dipole correction. Its k-mesh is 2×2 shifted for structures and 3×3 shifted for energies, which are extrapolated from a Gaussian smearing of 0.2 eV. Each energy had a search for lower electronic states. rev-vdW-DF2's also tested for a magnet, and the other methods have spin only where it found one. Free molecules and solids were relaxed in rev-vdW-DF2 too, in cells and meshes of their own, and each method has one cutoff for them and the slab. Atoms count as bonded within 1.22 times the sum of their covalent radii plus 0.1 Å, and hollows of different stacking aren't told apart. Wavenumbers are with the slab held still, so by the reduced mass the stretch of a bond to one of its atoms is too low, by up to about half where that atom is much the lighter.", "search": "The learned potential PET-MAD relaxed 112 starts, which were made by docking it at random sites. It then tried 96 changes to the lowest. Another learned potential relaxed 144 more starts. DFT relaxed 3 of the proposed structures.", "known_errors": ["Against 9 binding energies of H, O and small molecules on Ru, Rh and Ir, derived from measurements, the mean absolute error was 0.33 eV (29% of the mean size) in rev-vdW-DF2, 0.49 (43%) in r²SCAN+rVV10, 0.33 (29%) in optB88-vdW and 0.29 (25%) in RPBE. In rev-vdW-DF2, all of them were too strong. RPBE's error is mostly that of NH₃ and two alkanes, which it binds too weakly or not at all. In rev-vdW-DF2, 7 differences between them of over 0.2 eV (0.61 on average) were 25% off, and 100% had the right sign. So rev-vdW-DF2 missed our pass mark (0.2 eV and 25%, with differences under 50% off and 85% right in sign). Trends between faces are barely tested. No measured case had a halogen, a precursor or a large ligand, or was on Mo or a compound.", "In all 26 whole reactions that were checked against tabulated enthalpies (of metal halides, carbonyls and RuO₄), all four methods put the way from the gaseous precursor to the film too far uphill, by a mean 1.6 to 1.9 eV a molecule (47% to 57% of the mean size). Their spread doesn't show this error, and how it's shared among the steps is unknown.", "A random 75 early fragments were searched again, about three times as hard and from another seed. In rev-vdW-DF2 that found a state over 0.1 eV lower (3% of a mean formation energy) in 6 of them, by at most 0.8 eV. The larger ones among them had had about 50 to 65 starts on PET-MAD, where later ones have 112."], "first_starts_that_became_something_else_on_PET-MAD": {"Ni(tmeda)* + Cl*": 12}, "formation_energy_eV": {"reaction": "Ni(solid) + 6 CH4(g) + 2 NH3(g) + HCl(g) → Ni(tmeda)Cl* + 7.5 H2(g)", "rev-vdW-DF2": 1.61, "r²SCAN+rVV10": 2.11, "optB88-vdW": 1.37, "RPBE": 4.8, "range": "3.43 eV, 139% of their mean size (0.74 eV without RPBE)", "signs": "agree"}, "in_rev-vdW-DF2": {"bonded": "Ni to 4 Al and 1 Ni; N to 1 Al; Cl to 1 Al", "bonds_to_the_slab_Å": {"Ni1–Al(s)": [2.33, 2.44, 2.44, 2.52], "Ni1–Ni(s)": [2.74], "N17–Al(s)": [2.23], "Cl26–Al(s)": [2.27]}, "own_bonds_Å": {"Ni1–N6": 2.1, "C2–N6": 1.48, "N6–C7": 1.48, "N6–C11": 1.49, "C11–C14": 1.52, "C14–N17": 1.5, "N17–C18": 1.49, "N17–C22": 1.49, "Ni1–Cl26": 2.47}, "bader_charge_e": -1.95, "bader_charges_e": {"Ni1": -1.04, "C2": 0.28, "N6": -0.92, "C7": 0.29, "C11": 0.29, "C14": 0.26, "N17": -1.09, "C18": 0.27, "C22": 0.27, "Cl26": -0.8}, "work_function_eV": {"clean": 4.24, "with_it": 3.13}, "d_band_centre_of_the_bonded_atoms_when_clean_eV": -1.97, "largest_move_of_a_slab_atom_Å": 0.19, "poses_and_their_eV_above_it_on_the_structures_mesh": [["Ni to 4 Al and 1 Ni; N to 1 Al; Cl to 1 Al", 0.0], ["Ni to 4 Al and 1 Ni; N to 1 Al; Cl to 1 Al", 0.07], ["Ni to 4 Al; N to 1 Al; Cl to 1 Al", 0.16]], "structure_Å": "Ni1 0.00 0.00 1.36; C2 -1.61 0.91 3.59; H3 -1.94 -0.13 3.58; H4 -1.76 1.34 4.60; H5 -2.21 1.48 2.86; N6 -0.18 0.98 3.21; C7 0.61 0.29 4.26; H8 0.55 0.86 5.21; H9 0.21 -0.71 4.41; H10 1.66 0.19 3.95; C11 0.20 2.42 3.16; H12 -0.14 2.90 4.10; H13 -0.36 2.88 2.34; C14 1.71 2.61 2.99; H15 2.11 1.82 2.33; H16 2.20 2.52 3.97; N17 2.12 3.94 2.41; C18 3.52 4.17 2.86; H19 3.54 4.22 3.96; H20 4.16 3.35 2.51; H21 3.89 5.12 2.44; C22 1.30 5.04 2.97; H23 1.70 6.00 2.61; H24 0.25 4.96 2.63; H25 1.33 5.02 4.07; Cl26 -0.04 -2.27 2.32; Ni(s) 0.02 -0.19 -1.38; Al(s) -0.03 1.85 -0.06; Al(s) -2.05 -0.11 0.03; Al(s) 0.00 -2.16 0.05; Al(s) 2.08 -0.10 0.08; Al(s) 2.08 3.92 0.18"}, "run_times": ["a search for a fragment's poses with the learned potential PET-MAD (152 atoms): 1,132 s on 16 vCPUs (AMD EPYC).", "relaxations with a learned potential, and not DFT (152 atoms): 34 s on one shared H100.", "rev-vdW-DF2 relaxation of a slab, 4 runs (126 to 152 atoms): 69 to 956 s each on 16 vCPUs (Intel Xeon).", "rev-vdW-DF2 single point on a slab, with a search for lower electronic states, 3 runs (126 to 152 atoms): 41 to 864 s each on 16 vCPUs (AMD EPYC, Intel Xeon).", "r²SCAN+rVV10 single point on a slab, with a search for lower electronic states, 2 runs (126 to 152 atoms): 311 to 415 s each on 16 vCPUs (AMD EPYC, Intel Xeon).", "optB88-vdW single point on a slab, with a search for lower electronic states, 2 runs (126 to 152 atoms): 114 to 259 s each on 16 vCPUs (AMD EPYC, Intel Xeon).", "RPBE single point on a slab, with a search for lower electronic states, 2 runs (126 to 152 atoms): 88 to 196 s each on 16 vCPUs (Intel Xeon).", "rev-vdW-DF2 force constants of an adsorbate by finite differences in the DFT code, 5 runs (152 atoms): 784 to 2,558 s each on 16 vCPUs (AMD EPYC, Intel Xeon)."]}